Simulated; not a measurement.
{"formula": "BeO", "space_group": "P6_3mc", "property": "the electronic and static permittivities, Born charges and optical vibrations at Γ", "method": {"name": "the dielectric response, starting from the crystal as relaxed in HSE06+D3", "program": "our DFT code", "run_in": "HSE06+D3", "as_run": ["Our DFT code calculated the response to a field and the vibrations at Γ by perturbation theory in HSE06+D3, for the relaxed crystal."], "by_quantity": ["birefringence: HSE06+D3, of the electrons alone, at long wavelengths; in size", "refractive index: HSE06+D3, of the electrons alone, at long wavelengths"], "in_general": "Perturbation theory gives the electronic permittivity and, except in most magnets, the Born charges. Where it can't take the ground state's functional, another stands in. Harmonic vibrations give the ions' part. Against measurements, r²SCAN's electronic permittivity was typically 5% off (HSE06's 2%), at worst 31% high or 66% low, and the top frequency 3%. Across 120 crystals, r²SCAN's static permittivity was typically 4% off below 20, and 21% above. Our DFT code gives the electrons' response and force constants. A repeat uses VASP. Our own scripts take slopes where runs give only forces or Berry phases, impose symmetry and sum rules, find the modes, and apply Gonze and Lee's formulas."}, "notes": ["Our DFT code calculated the response to a field and the vibrations at Γ by perturbation theory in HSE06+D3, for the relaxed crystal."], "structure": {"cell": {"a": 2.666, "c": 4.327}, "sites": [["Be", "2b", "1/3", "2/3", 0], ["O", "2b", "1/3", "2/3", 0.3778]], "relaxed_in": "HSE06+D3", "starting_structure": "a measured one from the Crystallography Open Database"}, "values": {"electronic_permittivity": 2.93, "static_permittivity": 6.7, "refractive_index": 1.712, "birefringence": 0.016, "lowest_optical_vibration_at_Γ_in_cm⁻¹": 341, "highest_vibration_at_Γ_without_the_longitudinal_shift_in_cm⁻¹": 914, "highest_vibration_at_Γ_with_the_longitudinal_shift_in_cm⁻¹": 1142}, "notes_on_the_results": {"notes": ["Electronic permittivity ε∞, with the ions held: 2.91 in the plane of a and b and 2.97 along c, with a mean of 2.93. Well below the gap and above the vibrations, the mean gives a refractive index of 1.712, and the birefringence is 0.016, with the higher index for a field along c.", "Born charges in e, as means over directions: Be +1.82, O −1.82. For a shift and a field along c they are +1.86 and −1.86.", "Static permittivity, with the ions free and the cell held: 6.44 in the plane of a and b and 7.17 along c, with a mean of 6.68. Of the 3.75 that the ions add to the mean, 2.35 comes from the vibration at 768 cm⁻¹ (kinetic energy 64% Be and 36% O) and 1.40 from that at 726 cm⁻¹ (64% Be and 36% O). The polar vibrations' mean frequency, weighted by what each adds and taken over inverse squares, is 752 cm⁻¹.", "Optical vibrations at Γ, without the longitudinal shift, in cm⁻¹: 341 (×2), 726*, 730 (×2), 749, 768* (×2), 914. Those marked * are infrared-active. The lowest one's kinetic energy is 67% O and 33% Be, and the highest one's 95% Be. With the field that a long polar wave brings, the highest frequency in any direction is 1142 cm⁻¹, and that vibration's kinetic energy is 64% Be and 36% O."]}, "run_times": {"this_calculation": ["Our DFT code, HSE06+D3 DFPT Γ-point phonons with their ground state (4 atoms, 486 k-points): 28 s on 16 vCPUs (Intel Xeon).", "Our DFT code, HSE06 single point (4 atoms, 144 k-points): 5 s on 16 vCPUs (Intel Xeon).", "Our DFT code, HSE06 DFPT permittivity and Born charges with their ground state (4 atoms, 144 k-points, 144-point k-mesh for the field's response in a reduced basis, 75-point k-mesh for the exact exchange in that response): 28 s on 16 vCPUs (Intel Xeon).", "Together these used 16 vCPU-minutes."]}}